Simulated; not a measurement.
{"formula": "Cs3RbK2As2", "space_group": "P3m1", "property": "orbital make-up of the electronic states", "method": {"name": "r²SCAN+rVV10, with Löwdin's projections of the states", "program": "our DFT code", "known_error": "In our tests on 61 crystals, our DFT code and VASP agreed within 0.05 eV on a centre and 1 point on a share nine times in ten, but another choice of orbitals often changes a share by 10 to 60% of itself, and typically moves a centre by 0.1 eV, or by 0.3 for an early metal's d and 0.7 for a metal's p."}, "notes": ["Our DFT code projects the states on free atoms' orbitals, made orthogonal by Löwdin's method, and our own script averages over energy, so counts and shares are approximate.", "A shell's centre is the mean energy of the middle 80% of its filled states, over all its element's atoms, and its marks are the means around their 10% and 90% points. Its count includes its share of the bonds, so a formally empty shell has one too.", "Energies are from the valence-band top, and states are counted down to −17 eV. A shell may have gaps between its marks, so its centre is a mean and needn't be a level. Weight in a distant band can pull a mark far out, and the centre too.", "The shares of the highest filled and the lowest empty state are means over any states that are degenerate with them. Those within 0.3 eV can differ, since a flatter band nearby can outweigh that state.", "The empty d shell of Cs isn't projected on, so the other atoms' shares take in part of that weight.", "These states are calculated without spin–orbit coupling, which would split Cs 5p and Rb 4p."], "caution": "Some of these results are doubtful; see the notes after them.", "structure": {"cell": {"a": 5.871, "c": 11.281}, "sites": [["Cs", "1a", 0, 0, 0], ["Cs", "1a", 0, 0, 0.3325], ["Cs", "1b", "1/3", "2/3", 0.5037], ["Rb", "1b", "1/3", "2/3", 0.8351], ["K", "1c", "2/3", "1/3", 0.1609], ["K", "1c", "2/3", "1/3", 0.6717], ["As", "1a", 0, 0, 0.6713], ["As", "1b", "1/3", "2/3", 0.1632]], "relaxed_in": "r²SCAN+rVV10", "starting_structure": "a calculated one from the Open Quantum Materials Database"}, "values": {"filled_shells": {"Cs 5p": {"electrons_per_atom": 6.0, "centre_eV": -9.88, "lower_mark_eV": -10.4, "upper_mark_eV": -9.4}, "Rb 4p": {"electrons_per_atom": 6.0, "centre_eV": -12.56, "lower_mark_eV": -12.6, "upper_mark_eV": -12.5}, "K 3p": {"electrons_per_atom": 6.0, "centre_eV": -14.91, "lower_mark_eV": -15.1, "upper_mark_eV": -14.8}, "As 4s": {"electrons_per_atom": 1.8, "centre_eV": -8.37, "lower_mark_eV": -9.1, "upper_mark_eV": -8.3}, "As 4p": {"electrons_per_atom": 4.8, "centre_eV": -0.38, "lower_mark_eV": -0.8, "upper_mark_eV": -0.1}}, "shares_within_0.3_eV_of_the_valence_band_top_percent": {"As 4p": 88, "the rest": 12}, "shares_within_0.3_eV_of_the_conduction_band_bottom_percent": {"As 4s": 13, "As 4p": 12, "the rest": 75}, "shares_of_the_highest_filled_state_percent": {"As 4p": 94, "the rest": 6}, "shares_of_the_lowest_empty_state_percent": {"As 4s": 16, "the rest": 84}}, "ground_state": {"method": "r²SCAN+rVV10", "program": "our DFT code", "energy_above_hull_meV_per_atom": 3, "magnetic_order": "none"}, "notes_on_the_results": {"notes": ["The highest energy at which Cs 5p holds most of the states is −9.30 eV, and the next band begins 0.65 eV above that. The highest energy at which Rb 4p holds most of the states is −12.50 eV, and the next band begins 2.00 eV above that. The highest energy at which K 3p holds most of the states is −14.80 eV, and the next band begins 2.20 eV above that.", "The rest of the states lies in shells that aren't named, such as most elements' outer s, or in no orbital, as between the atoms. At the conduction-band bottom it is so large that the named shells are a poor description. Most metals' empty p shells aren't projected on, so their neighbours' counts and shares take in part of that weight.", "The remaining notes are on the crystal's structure and ground state.", "In r²SCAN+rVV10, a gap as narrow as this crystal's is often half the real one, or less."]}, "run_times": {"this_property": ["Our DFT code, r²SCAN+rVV10 single point with density of states (8 atoms, 108 k-points, 605-point k-mesh for the density of states): 33 s on 16 vCPUs (Intel Xeon)."]}}